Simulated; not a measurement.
{"formula": "In2O3", "space_group": "Pbcn", "property": "lattice thermal conductivity", "of": {"temperature_K": 300}, "method": {"name": "the phonons' Boltzmann equation with three-phonon, four-phonon and isotope scattering, and wave-like tunnelling between branches, on forces from r²SCAN", "program": "The DFT code, phono3py 4.13 and FourPhonon 1.3, with our own scripts for the force constants", "known_error": "In our test of r²SCAN near 300 K on 44 crystals that are bonded in three dimensions, it lay typically 13% above single crystals' measured values and 50% above polycrystals', and one in ten was off by a factor of 2."}, "notes": ["The conductivity is a mean over directions, for the perfect lattice as it is at 0 K, whether or not that survives to this temperature.", "The force constants were fitted to the forces in 70 randomly displaced supercells, with Born charges found by perturbation theory with r²SCAN.", "The strongest bonds set the cubic forces' share, which says little of a loosely held atom.", "The carriers' medians are weighted by the heat that each mode carries, and that of the free path needn't be the product of the other two. These medians follow whichever modes still carry the heat, so more scattering can raise them.", "Branches are counted from the lowest at each wavevector.", "The phonons' mesh has 405 wavevectors, and a listed mode's share of the heat is that of all its equivalent wavevectors together. The modes nearest Γ also stand for the longer waves that the mesh misses, so their shares, and those of the lowest frequencies, depend on the mesh.", "Tunnelling between branches is in the conductivity, and is left out of the shares of the heat and of the medians.", "The grains' walls are taken to scatter every phonon. The values by axis within one grain have the bulk crystal's tunnelling.", "Wavevectors q are in the reciprocal axes of the conventional cell.", "The remaining notes are on the crystal's structure and ground state.", "The gap of an oxide of Zn, Cd, In or tetravalent Sn in r²SCAN is often half the real one."], "caution": "The crystal's structure or ground state is in some doubt; see the notes after the results.", "structure": {"cell": {"a": 7.974, "b": 5.516, "c": 5.611}, "sites": [["In", "8d", 0.1146, 0.2475, 0.0288], ["O", "4c", 0, 0.9573, 0.25], ["O", "8d", 0.1508, 0.3903, 0.3955]], "relaxed_in": "r²SCAN", "starting_structure": "a calculated one from the Materials Project"}, "values": {"conductivity_W_per_m_K": 12, "conductivity_by_axis_W_per_m_K": {"a": 12, "b": 12, "c": 12}, "isotopically_pure_conductivity_W_per_m_K": 12, "conductivity_in_100_nm_grains_W_per_m_K": 6.3, "conductivity_by_axis_within_one_100_nm_grain_W_per_m_K": {"a": 6.4, "b": 6.4, "c": 6.2}, "frequency_below_which_heat_is_carried_in_100_nm_grains_cm-1": {"50%": 87, "90%": 197}, "percent_of_heat_by_the_lowest_three_branches_in_100_nm_grains": 52, "lattice_thermal_diffusivity_mm2_per_s": 4.4, "isochoric_heat_capacity_MJ_per_m3_K": 2.68, "heat_carriers": {"median_free_path_nm": 87, "median_speed_km_per_s": 3.0, "median_lifetime_ps": 28, "percent_of_heat_capacity_that_carries_half_the_heat": 0.55}, "frequency_below_which_heat_is_carried_cm-1": {"50%": 63, "90%": 159}, "percent_of_heat_by_frequency_cm-1": {"0 to 25": 7, "25 to 50": 33, "50 to 75": 23, "75 to 100": 14, "100 to 125": 7, "125 to 150": 4, "150 to 175": 5, "175 to 200": 2, "200 to 225": 2, "over 225": 3}, "percent_of_heat_by_branch": {"1": 19, "2": 29, "3": 24, "4": 4, "5": 3, "6": 1, "7 to 60": 20}, "modes_that_carry_the_most_heat": [{"branch": 2, "at": "q = (0, 1/9, 1/9)", "equivalent_wavevectors": 4, "frequency_cm-1": 32, "speed_km_per_s": 3.3, "lifetime_ps": 160, "percent_of_heat": 3.8}, {"branch": 3, "at": "q = (0, 1/9, 0)", "equivalent_wavevectors": 2, "frequency_cm-1": 42, "speed_km_per_s": 6.2, "lifetime_ps": 82, "percent_of_heat": 3.7}, {"branch": 3, "at": "q = (0, 0, 1/9)", "equivalent_wavevectors": 2, "frequency_cm-1": 41, "speed_km_per_s": 6.2, "lifetime_ps": 77, "percent_of_heat": 3.4}, {"branch": 3, "at": "q = (1/5, 1/9, 0)", "equivalent_wavevectors": 4, "frequency_cm-1": 66, "speed_km_per_s": 5.9, "lifetime_ps": 39, "percent_of_heat": 3.3}, {"branch": 3, "at": "q = (1/5, 0, 1/9)", "equivalent_wavevectors": 4, "frequency_cm-1": 64, "speed_km_per_s": 5.7, "lifetime_ps": 39, "percent_of_heat": 3.0}, {"branch": 2, "at": "q = (1/5, 1/9, 1/9)", "equivalent_wavevectors": 8, "frequency_cm-1": 41, "speed_km_per_s": 3.1, "lifetime_ps": 71, "percent_of_heat": 2.9}, {"branch": 3, "at": "q = (1/5, 1/9, 1/9)", "equivalent_wavevectors": 8, "frequency_cm-1": 76, "speed_km_per_s": 5.5, "lifetime_ps": 23, "percent_of_heat": 2.9}, {"branch": 2, "at": "q = (0, 0, 1/9)", "equivalent_wavevectors": 2, "frequency_cm-1": 21, "speed_km_per_s": 3.1, "lifetime_ps": 250, "percent_of_heat": 2.8}], "heat_capacity_weighted_anharmonic_linewidth_percent_of_frequency": 1.9, "cubic_forces_at_classical_thermal_displacements_percent_of_harmonic": 16, "four_phonon_percent_of_heat_carrying_phonons_scattering": 4, "tunnelling_percent_of_conductivity": 4}, "measured": ["Measured on In2O3 (Ia-3): thermal conductivity 13.1 W/(m K) (300 K).", "Measured on In2O3 (Ia-3): thermal conductivity 10 W/(m K) (300 K).", "Measured on In2O3 (Ia-3): thermal conductivity 15 W/(m K) (single crystal, 300 K).", "Measured on In2O3 (Ia-3): thermal conductivity 10 W/(m K) (ceramic, 298 K, approximate value).", "Measured on In2O3 (cubic, Ia-3): thermal conductivity 13.09 W/(m K) (single crystal, 298 K)."], "ground_state": {"method": "r²SCAN", "program": "dft", "energy_above_hull_meV_per_atom": 39, "magnetic_order": "none"}, "notes_on_the_results": {"notes": ["The conductivity would be 4% higher without four-phonon scattering, and unchanged in the relaxation-time approximation.", "Our own correction for the longest sound waves, which phono3py's mesh samples poorly, gives 16% of the conductivity.", "Tunnelling isn't calculated again for the mean values without four-phonon scattering, with one isotope of each element and in grains, but is held at 0.42 W/(m K).", "By the fitted force constants, the lowest optical mode at Γ is 96 cm⁻¹, moving the atoms mostly along c, with 87% of its kinetic energy on In and 13% on O; and the lowest mode of the waves that double the cell, at q = (1/2, 0, 0), is 64 cm⁻¹, moving the atoms mostly along c, with 86% of its kinetic energy on In and 14% on O.", "A separate calculation of its harmonic spectrum, by frozen waves, found no imaginary mode at its own wavevectors.", "The remaining notes are on the crystal's structure and ground state.", "The crystal lies 39 meV per atom above another structure of this formula, a measured one (COD 2310009) in space group Ia-3."]}, "run_times": {"this_property": ["Drawing of randomly displaced supercells: 2 s on 4 vCPUs (Intel Xeon).", "r²SCAN single point, 74 runs: from 11 s (60 atoms, 12 k-points) to 51 s (100 atoms, 2×2×2 k-mesh) on 16 vCPUs, summing to 26 min.", "r²SCAN DFPT permittivity and Born charges with their ground state (20 atoms, 72 k-points, further k-points of its own for the field's response): 38 s on 16 vCPUs (AMD EPYC).", "phono3py and FourPhonon, phonon Boltzmann transport with three-phonon scattering and randomly sampled four-phonon processes, after a fit of force constants to given forces (20 atoms, 405 three-phonon q-points): 5.4 min on 16 vCPUs (AMD EPYC).", "Together these used 8.5 vCPU-hours."]}}